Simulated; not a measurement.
{"formula": "SrAg2PuCl8", "space_group": "P-1", "property": "refractive index and optical absorption", "method": {"name": "r²SCAN+rVV10 by independent particles, moved to HSE06's gap, without excitons, local fields, phonons or spin–orbit coupling", "program": "dft", "known_error": "We have no test on magnets, and in our tests on 54 other crystals with direct gaps over 1.2 eV, it missed the refractive index measured below the gap by 3% on average."}, "notes": ["Spin–orbit coupling, which is left out, splits a partly filled f shell, and may change the gap and this spectrum markedly.", "The onsets share the error of HSE06's gap. We have no test on such magnets, and in our tests on four magnetic dioxides of actinides HSE06 missed the measured gap by 0.3 eV on average.", "The remaining notes are on the crystal's structure and ground state.", "A partly filled 5f shell has several states in r²SCAN, and a calculation can end in one that is up to 0.1 eV per atom above the lowest, with another gap and another ranking of the magnetic orders.", "r²SCAN puts the filled 5f levels of plutonium too high and the empty ones too low, so the real gap may be much wider than r²SCAN's, as it was by 1.5 to 2 eV in our tests of three dioxides.", "r²SCAN+rVV10 can choose the wrong magnetic order, or give one to a crystal that really has none."], "caution": "Some of these results are doubtful; see the notes after them.", "structure": {"cell": {"a": 6.144, "b": 6.343, "c": 8.405, "alpha": 90.11, "beta": 90.33, "gamma": 91.51}, "sites": [["Ag", "2i", 0.4948, 0.4972, 0.7559], ["Sr", "1a", 0, 0, 0], ["Pu", "1b", 0, 0, 0.5], ["Cl", "2i", 0.2366, 0.8398, 0.2729], ["Cl", "2i", 0.2407, 0.8445, 0.7286], ["Cl", "2i", 0.2618, 0.333, 0.5014], ["Cl", "2i", 0.2662, 0.361, 0.0033]], "relaxed_in": "r²SCAN+rVV10", "starting_structure": "a calculated one from the Alexandria database"}, "values": {"refractive_index_at_long_wavelengths": 2.19, "electronic_permittivity": 4.78, "refractive_index_at_589_nm": 2.0, "refractive_index_at_589_nm_by_polarisation": {"at 42° from b": 1.03, "nearly perpendicular to the ab plane": 1.89, "at 40° from a": 2.76}, "birefringence_at_long_wavelengths": 0.325, "birefringence_at_589_nm": 1.731, "abbe_number": null, "onset_of_direct_absorption_at_1_per_μm_eV": 1.22, "onset_above_band_gap_eV": 0.01, "onset_of_direct_absorption_at_10_per_μm_eV": 1.38, "direct_absorption_at_589_nm_per_μm": 10, "efficiency_of_an_ideal_solar_cell_0.5_μm_thick_by_direct_absorption_percent": 32.5}, "ground_state": {"method": "r²SCAN+rVV10", "program": "dft", "energy_above_hull_meV_per_atom": 56, "magnetic_order": "antiferromagnetic", "kind_of_order_is_decided_in_this_method": false}, "notes_on_the_results": {"notes": ["Every transition is moved up by 0.78 eV, which makes the least direct gap 1.22 eV, as in HSE06. That is also its band gap, to within 0.02 eV.", "The transition across r²SCAN+rVV10's least direct gap is weak: its Kane energy 2|p|²/m is 0.02 eV, as a mean over polarisations. No transition at that point up to 3.0 eV higher has a mean Kane energy of 1 eV.", "Some polarisation reaches 1 per μm at 1.22 eV, and at 1.69 eV all of them do, a spread of 0.48 eV. The first polarisation lies at 42° from c and the last at 39° from a, 85° apart.", "Up to 8 eV, the mean ε₂, smoothed by 0.1 eV, has peaks of 4.6 at 1.5 eV, 2.6 at 2.2 eV, 1.1 at 3.4 eV and 2.0 at 5.8 eV.", "Light of 589 nm lies above the direct gap, so the index there is the real part of a complex one, which we haven't tested and which can change fast with the wavelength. The mean index doesn't rise from 656 nm to 486, where it is 2.12 and 1.66, so it has no Abbe number.", "Sunlight (AM1.5G) offers 39.9 mA/cm² above the band gap of 1.20 eV, of which a film 500 nm thick on a mirror, with no reflection at its front, absorbs 39.0. With only the radiative loss of a perfect absorber with that gap, a film's efficiency would be 32.5%. That is as uncertain as the absorption near the edge.", "The shift exceeds the gap that it corrects, so the strength of the absorption near the edge is uncertain. Where that absorption is strong, the index is uncertain too, even at long wavelengths. In a magnet one shift for all transitions is crude, and those within an ion's own shell, which colour many such crystals, are missing. With Pu, spin–orbit coupling could lower the edge by anything from almost nothing to about 1.2 eV, and no value from this spectrum is corrected for that. If p, d or f levels of Pu form a band edge, spin–orbit coupling mixes them, which can brighten a weak or forbidden transition, though not one that parity forbids, and can shrink the spread between polarisations. r²SCAN+rVV10 misplaces the f levels of Pu, so the transitions from or to them are unreliable.", "The remaining notes are on the crystal's structure and ground state.", "The crystal's structure is within 0.1 Å of space group P2/m.", "The ground state's moments on plutonium are the spins alone, without the orbital moments that spin–orbit coupling brings. The real moments on plutonium, and their order, may be quite different, or they may vanish.", "The magnetic order is undecided, since the lowest states are too close to rank with confidence.", "The gap depends on the order: in r²SCAN+rVV10 and on the same k-points, another state, with a net moment of 4.0 μB per formula unit, has a gap that is 0.09 eV narrower."]}, "run_times": {"this_property": ["HSE06 single point with band energies, 2 runs (24 atoms, 12 k-points, bands at 4 k-points, spin-polarised): 21 to 31 min each on 32 vCPUs (Intel Xeon).", "PBEsol+U single point (24 atoms, 8 k-points, spin-polarised): 5.0 min on 16 vCPUs (Intel Xeon).", "PBEsol+U single point (24 atoms, 8 k-points, spin-polarised): 2.5 min on 4 vCPUs (Intel Xeon).", "PBEsol+U search for the lowest filling of the orbitals (24 atoms, 8 k-points, spin-polarised, light settings): 11 min on 4 vCPUs (Intel Xeon).", "r²SCAN+rVV10 single point with independent-particle optics, 2 runs (24 atoms, 54 k-points, spin-polarised): 6.7 min (1 k-point for the optics, 65 empty bands) and 56 min (151 empty bands, k·p interpolation between the k-points) on 16 vCPUs (Intel Xeon).", "Together these used 46 vCPU-hours."]}}